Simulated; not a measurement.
{"film": "Rh", "face": "Rh(111)", "precursor": "Rh(acac)3", "co_reactants": ["AlH3(N(CH3)3)"], "abbreviations": {"Hacac": "acetylacetone (enol), C5H8O2", "acac": "acetylacetonate, C5H7O2"}, "about": "A calculated cycle of thermal atomic layer deposition (ALD), in growth on one face of the film itself, so it says nothing of nucleation on another material. Its values are calculated, and use a measurement only where they say so. The precursor and the process may never have been tried, and volatility wasn't calculated. * marks an adsorbed species, (g) a gas and (s) a solid. Formulas show which atoms are joined, and no multiple bonds.", "caveat": "In rev-vdW-DF2's tests of this slab with Cl, CO and an adatom, a finer k-mesh than the energies' moved an energy of adsorption by up to 0.01 eV (0.6%), a wider cell (where the site was the same) by 0.04 eV (2.1%), and more held layers by 0.06 eV (3.0%), where the percentages are of those energies' mean size. The clean slab has no moment in rev-vdW-DF2, but r²SCAN+rVV10 has a magnetic state that is 3 meV an atom lower, which isn't used.", "series": ["Thermal ALD on Rh(111) with AlH3(N(CH3)3), in which the metal's precursor changes", "Thermal ALD on Rh(111) from Rh(acac)3, in which the co-reactant changes", "Thermal ALD from Rh(acac)3 and AlH3(N(CH3)3), in which the film or its face changes"], "conditions": "Rh(acac)3 at 10 Pa for 2 s, then AlH3(N(CH3)3) at 100 Pa for 10 s, each followed by 5 s in vacuum.", "method": {"slab": "The slab was cut from the crystal at rev-vdW-DF2's lattice (a = 3.811 Å), and is 6.6 Å thick, with its lowest 50% of atoms held.", "dft": "Plane-wave PAW DFT in our DFT code. Each adsorbed fragment and each step was calculated alone on a slab about 11 to 14 Å wide. Learned potentials proposed poses and paths, and rev-vdW-DF2 gave the structures and the adsorbates' harmonic vibrations. r²SCAN+rVV10, optB88-vdW and RPBE are single points on those. optB88-vdW is close kin to rev-vdW-DF2, so their agreement shows little. RPBE has no dispersion, and can leave a molecule unbound on those structures, which acts as a false barrier to its landing, so its kinetics means little for bulky precursors. r²SCAN+rVV10 would make this slab a magnet, so for states with a moment it ran without spin, and rev-vdW-DF2's change with spin was added. ", "network": "The steps were listed by rule: the loss of each ligand, the scissions of small fragments, chosen transfers of H and of ligands, and the ways to volatile products. A step outside that list may be faster. A metal complex or silane that any of our cycles doses is taken only in the pose in which it lands, even where a step makes it on the face. Some have a form that is lower by 0.2 to about 2 eV, so such a step can be far too slow. A larger ligand breaks down only by the one or two routes that a rough search with the learned potential PET-MAD found easiest, and takes H in one order. That choice matters: for one Ru precursor, adding other cycles' carbon fragments cut the growth 7 to 600 times, and the precursor's own deposition thousands of times. The co-reactant by itself runs on all this cycle's steps, which depend on the precursor's ligands, so its own deposit, and whether growth counts as self-limited, can differ greatly between cycles on one face.", "rates": "Harmonic transition-state theory, on the adsorbates' own modes less a saddle's lowest, with those under 50 cm⁻¹ raised to that, and ideal gases with their full entropy. There's no tunnelling, and equivalent paths count once. Diffusion and a molecule's landing in its adsorbed state are assumed to have no barrier. An atom joins or leaves a solid, with no barrier, as a bare adatom. On a flat face a lone one usually lies well above the solid, so the last ligand may leave more easily at a real step or island. A metal atom can also do so with one of the face's O, as at a kink, and in a further run with one halogen. Either can give etching, which may or may not be real. Where DFT's layers of a compound film's own elements, or of Al or Zn, gather into islands, atoms also pass straight between those and the solids, which can speed etching as well as growth, though a step's values are a lone adatom's. Other atoms first have to leave theirs.", "simulation": "Our own mean-field rate equations, with 15 sites a nm² and nothing fitted to measurements, ran from the clean face for up to 100 cycles. Residues can go on building up for thousands, so even a growth that isn't marked as still changing may later fall, or stop. By-products never return, one with a metal, Si or B but no C or H leaves no faster than its vapour pressure in that functional allows (where it isn't also a reactant, and the calculated solids and 100 Pa of O2 can make it up; RPBE's is often many powers of ten above the others', and can give false etching), and the face keeps its structure. In a cycle, residues stay on top and block the face, and a solid that their chemical potentials favour is only noted. The precursor was also run by itself, on the steps that all its cycles on this face share, and once more with its metal's carbides, nitrides, oxides and phosphides free to grow and one atomic layer of the film within reach. Any carbon of its own can also become graphite, with no barrier, in a third such run, and in no other. In those three its own O, and its N except on a nitride, are crowded as its other fragments are. No other solid has a surface of its own, so the model can miss the growth of an oxide that ends a real window. The cycles ended sooner only where they repeated exactly, or were very slow to integrate. Any others are marked as still changing if their deposit varied by over 5% plus 0.005 atoms a nm² in the last 30, unless they swing. A swing's mean can depend on the time steps. Bare foreign adatoms that are under 1e-20 a site name no solid, unless the face also holds islands of them, or bare carbon chains.", "crowding": "A fragment's binding weakens as in DFT's layers of it, or of one with the same two or more atoms other than H, and steeply beyond the densest, which a small cell can make too sharp for a large ligand. Any other, and NH3, is raised by the layer's spreading pressure times its van der Waals footprint, and if it's volatile by at most its binding. Any attraction in DFT's layers is left out, unless single atoms gather into islands. A gas with a calculated vapour pressure counts as volatile above 1e-4 Pa, a sharp switch that can itself start or stop the growth. Only this cycle's own layers lend their curves, so another cycle on this face may crowd the same fragment differently. A molecule that may lie on top of the layer takes almost no room, so one that evaporates slowly can pile up past a layer. A metal complex's saddle is raised as its reactants are, and any other by the mean of its two sides. There are no hydrogen bonds between unlike species, so NH3 and H2O are hindered too much. In 5678 of our rev-vdW-DF2 calculations of a fragment or a saddle in a layer of another, made after this rule was chosen, the mean rise was 0.52 eV, and 0.80 eV by this rule, whose mean error was 0.50 eV (77% of the rises' mean size). 40% of those layers were of O, CO, Cl or F, and 75% on pure metals. A full layer can jam, since a step's products need their whole size in it, which can give a false lack of growth. Growth can be very sensitive to those sizes: making one residue 7% smaller cut one cycle's a hundredfold, and giving fragments that differ only in H their own sizes, in place of one, moved some onsets by over 200 K, in several functionals alike. The model also assumes that H crowds only H, that bare metal atoms crowd only each other, that a co-reactant's own O, N, halogen, Si, B, Al or Zn species crowd only each other (but for O beside a halide or oxide precursor), and that all the rest crowd each other. In DFT's layers those groups do crowd each other. The assumption stands in for a real layer's defects and for reactions on top of it, so the groups' amounts can add up to more than a real face holds. One further run has a single group. Where a layer was calculated in two cells, and its lone fragment binds more strongly in the wider one than in the narrower, that gain is left out, as is any smaller repulsion. Once off its Al, the alane's amine is crowded with the precursor's residues, on its own layer's curve, but is raised by at most its binding."}, "checks_against_measurements": ["This model missed our pass mark against published processes (70% of each outcome right, and temperatures within 50 K, better than guessing their median and 75% in order). So did an earlier version, whose cases guided its changes. It ran at its own doses, on flat faces, and is fitted to no case, but wasn't built blind to any. Growth counted, self-limited or not, at any temperature that the paper tried, unless one foreign solid stayed favoured. The figures are rev-vdW-DF2's. Its new cases are too few for a pass. Of 6 processes that grew the metal, it grew it in 3, but all of those are just old cases with one more dose. In 6 that grew an oxide or a nitride, it grew no metal, but nothing else either. For 7 precursors, its temperatures of decomposition were a mean 219 K from the published ones (42% of the absolute temperature; +162 K with its sign), or 120 K (23%; +40 K) if their carbon can become graphite, against 85 K for guessing their median. Many of the published ones are only upper bounds, and one is disputed. On the old cases, which are no test of the changes, it grew the metal in 19 of the 24 that did (RPBE in 4, and rev-vdW-DF2 in 2 if every adsorbate crowds every other), and wrongly in 3 of the 11 that didn't. It was off by 78 K (16%; +58 K) in 18 lowest reported temperatures of growth, against 47 K for guessing, and by 267 K (50%; +255 K) in 8 of decomposition, or 126 K (24%; +37 K) with graphite, against 86 K. Temperatures outside 50 to 650 °C count as those ends, and without graphite 9 of the 15 precursors didn't decompose below 650 °C. Most of the processes that grew the metal burn the ligands of Ru, Rh or Ir, and none confirms the model's growth from a chloride, or of a silicide or an aluminide.", "Against the tabulated enthalpies of 26 whole reactions of 12 precursors (halides, carbonyls and RuO₄), for each molecule of precursor, the mean absolute error was 1.57 eV (47% of the mean size) in rev-vdW-DF2, 1.59 (47%) in r²SCAN+rVV10, 1.94 (57%) in optB88-vdW and 1.76 (52%) in RPBE. Every one was too far uphill in every method, so the methods' spread doesn't show this error. VASP repeated three of them in all but RPBE, and was a further 0.05 to 0.36 eV uphill (2% to 13% of the error). In rev-vdW-DF2, 93 differences between them of over 0.3 eV (5.1 on average) were 15% off, and 95% had the right sign. So rev-vdW-DF2 missed our pass mark (0.5 eV and 15%). For 3 that burn two precursors' ligands, the mean absolute error was 5.53 eV (8.9% of the mean size) in rev-vdW-DF2, 4.46 (7.1%) in r²SCAN+rVV10, 5.67 (9.1%) in optB88-vdW and 4.88 (7.8%) in RPBE. So rev-vdW-DF2 missed our pass mark (the same).", "Against 15 barriers of small molecules on Ru, Rh, Ir and NiAl, derived from measurements (three are those of functionals that match molecular beams, one of them RPBE), the mean absolute error was 0.41 eV (46% of the mean size) in rev-vdW-DF2, 0.50 (55%) in r²SCAN+rVV10, 0.35 (39%) in optB88-vdW and 0.16 (18%) in RPBE. On average rev-vdW-DF2 put the 7 from the gas 0.56 eV (77%) too low, the 5 splittings on the surface 0.29 eV (31%) too low and the 3 recombinations 0.28 eV (22%) too high. In rev-vdW-DF2, 29 differences between them of over 0.2 eV (0.87 on average) were 58% off, and 86% had the right sign. So rev-vdW-DF2 missed our pass mark (0.2 eV and 25%, with differences under 50% off and 85% right in sign). RPBE met it. Trends between faces are barely tested. No measured case had a halogen, a precursor or a large ligand, or was on Mo or a silicide.", "Against 9 binding energies of H, O and small molecules on Ru, Rh and Ir, derived from measurements, the mean absolute error was 0.33 eV (29% of the mean size) in rev-vdW-DF2, 0.49 (43%) in r²SCAN+rVV10, 0.33 (29%) in optB88-vdW and 0.29 (25%) in RPBE. In rev-vdW-DF2, all of them were too strong. RPBE's error is mostly that of NH₃ and two alkanes, which it binds too weakly or not at all. In rev-vdW-DF2, 7 differences between them of over 0.2 eV (0.61 on average) were 25% off, and 100% had the right sign. So rev-vdW-DF2 missed our pass mark (0.2 eV and 25%, with differences under 50% off and 85% right in sign). Trends between faces are barely tested. No measured case had a halogen, a precursor or a large ligand, or was on Mo or a compound."], "this_network": {"fragments": 96, "steps": {"with a saddle": 141, "with no saddle on their lowest proposed path": 1, "with an estimated top": 3, "left out for want of a value": 1}, "layers": 19, "left_out": ["AlH2(acac)* → AlH2* + acac*"]}, "how_steps_are_given": "Each functional's list is the reaction energy and the barrier (electronic, in eV), and log10 of the rate constant per second at 200, 300 and 400 °C. All are for the bare face, and count from reactants that lie apart, so crowding changes them. A rate is the constant times each reactant's coverage, and a landing's is for one site at its dose's pressure. The bonds and the prefactor are rev-vdW-DF2's, and the prefactor goes with the electronic barrier at 300 °C. The lists of fastest steps rank only scissions, chosen transfers and desorption, and not additions or most other reverse steps, which may be faster.", "cycle": {"simulation": "rev-vdW-DF2's at 400 °C", "outcome": "the cycles deposit an excess of the co-reactant's metal, with solid RhAl favoured; the co-reactant by itself, from the clean face, goes on depositing its own metal", "route": "A closed route for one unit of film, which doesn't run at any useful rate. It's pieced together from the commonest steps in any of that simulation's cycles, with a preference for taking up a co-reactant and for ordinary by-products.", "net": {"reaction": "Rh(acac)3(g) + 3 AlH3(N(CH3)3)(g) → Rh(s) + 3 AlH2(acac)(g) + 3 N(CH3)3(g) + 3/2 H2(g)", "electronic energy, and free energy at 200, 300 and 400 °C with each gas at 1 bar, in eV": {"rev-vdW-DF2": [-3.96, -6.75, -7.27, -7.8], "r²SCAN+rVV10": [-3.77, -6.57, -7.09, -7.61], "optB88-vdW": [-3.78, -6.58, -7.1, -7.62], "RPBE": [-4.72, -7.52, -8.04, -8.57]}, "agreement": "The functionals agree on the sign at 300 °C, where they differ by up to 0.95 eV, or 13% of its mean size.", "by_other_methods": {"about": "Enthalpy at 298 K, partly from measurement. The gases and the solid's free atoms are in each method, in Gaussians, with rev-vdW-DF2's vibrations. The atoms condense by their elements' measured enthalpies of sublimation (CRC Handbook, 2000), and a compound forms from its elements in rev-vdW-DF2. It has no spin–orbit coupling, whose lowering of a heavy atom would put deposition further downhill. No rate or simulation uses it. Against the tabulated enthalpies of 12 reductions of gaseous halides and oxides by H₂, the mean absolute error was 0.46 eV (20% of the mean size) in ωB97M-V, 0.55 (23%) in ωB97M(2) and 0.35 (15%) in CCSD(T). So ωB97M-V missed our pass mark (0.5 eV and 15%). On the 26 reactions by which the slabs' methods were checked, the mean absolute error was 0.72 eV (21% of the mean size) in ωB97M-V, 0.85 (25%) in ωB97M(2) and 0.32 (9.4%) in CCSD(T). On the 3 that burn ligands, the mean absolute error was 1.68 eV (2.7% of the mean size) in ωB97M-V, 1.68 (2.7%) in ωB97M(2) and 0.32 (2.1%) in CCSD(T) (on the 1 that gave a value). No scored case had Rh or Ir.", "enthalpy_at_25_°C_eV": {"ωB97M-V": -4.67, "ωB97M(2)": -4.01}}}, "doses": [{"dose": "Rh(acac)3", "sum": "3 Al(s) + Rh(acac)3(g) → Rh(s) + 3 Al(acac)*", "steps": [{"step": "Rh(acac)3(g) → Rh(acac)3*", "rev-vdW-DF2": [-2.44, 0.0, 3.6, 3.6, 3.5], "r²SCAN+rVV10": [-3.27, 0.0, 3.6, 3.6, 3.5], "optB88-vdW": [-2.52, 0.0, 3.6, 3.6, 3.5], "RPBE": [1.55, 1.55, -21.9, -19.1, -17.1]}, {"step": "Rh(acac)3* → Rh(acac)2* + acac*", "note": "Its top isn't a converged saddle, but is held where a learned potential's was.", "rev-vdW-DF2": [-1.3, 0.82, 5.0, 6.5, 7.5], "r²SCAN+rVV10": [-1.54, 0.94, 3.7, 5.4, 6.6], "optB88-vdW": [-1.12, 0.77, 5.5, 6.9, 7.9], "RPBE": [-0.33, 0.83, 4.8, 6.4, 7.4], "log10_prefactor": 13.7}, {"step": "Rh(acac)2* → Rh(CH3C(O)CHC(CH2)O)(acac)* + H*", "rev-vdW-DF2": [-0.42, 0.42, 10.5, 11.1, 11.5], "r²SCAN+rVV10": [-0.53, 0.39, 10.7, 11.3, 11.7], "optB88-vdW": [-0.36, 0.47, 9.9, 10.6, 11.1], "RPBE": [-0.28, 0.41, 10.6, 11.2, 11.6], "bonds_at_the_saddle": "C–H 1.41 Å", "log10_prefactor": 14.8}, {"step": "Rh(CH3C(O)CHC(CH2)O)(acac)* → Rh(acac)* + CH3C(O)CHC(CH2)O*", "note": "Its top is the highest of several saddles.", "rev-vdW-DF2": [0.93, 1.29, 0.2, 2.7, 4.3], "r²SCAN+rVV10": [1.1, 1.36, -0.5, 2.1, 3.8], "optB88-vdW": [0.89, 1.26, 0.6, 2.9, 4.6], "RPBE": [0.27, 1.07, 2.7, 4.7, 6.0], "bonds_at_the_saddle": "Rh–O 2.47 Å", "log10_prefactor": 14.0}, {"step": "Rh(acac)* → Rh* + acac*", "rev-vdW-DF2": [0.14, 6.4, 7.4, 8.1], "r²SCAN+rVV10": [0.08, 0.44, 7.6, 8.4, 8.9], "optB88-vdW": [0.23, 0.59, 6.0, 7.1, 7.8], "RPBE": [0.51, 0.86, 3.1, 4.7, 5.8], "bonds_at_the_saddle": "Rh–O 2.63 Å", "log10_prefactor": 12.3}, {"step": "Al(s) → Al*", "times": "3", "reaction_energy_eV": {"rev-vdW-DF2": -1.11, "r²SCAN+rVV10": -1.08, "optB88-vdW": -1.18, "RPBE": -0.75}}, {"step": "Rh* → Rh(s)", "reaction_energy_eV": {"rev-vdW-DF2": -1.55, "r²SCAN+rVV10": -1.62, "optB88-vdW": -1.47, "RPBE": -1.36}}, {"step": "CH3C(O)CHC(CH2)O* + H* → acac*", "rev-vdW-DF2": [0.29, 0.68, 6.0, 7.3, 8.2], "r²SCAN+rVV10": [0.41, 0.73, 5.4, 6.8, 7.8], "optB88-vdW": [0.25, 0.71, 5.7, 7.0, 8.0], "RPBE": [0.26, 0.69, 5.9, 7.2, 8.1], "bonds_at_the_saddle": "C–H 1.42 Å", "log10_prefactor": 13.3}, {"step": "Al* + H* → AlH*", "times": "3", "rev-vdW-DF2": [0.19, 0.3, 10.5, 11.1, 11.5], "r²SCAN+rVV10": [0.22, 0.32, 10.3, 10.9, 11.3], "optB88-vdW": [0.1, 0.27, 10.8, 11.3, 11.7], "RPBE": [0.01, 0.26, 10.9, 11.4, 11.8], "bonds_at_the_saddle": "Al–H 2.33 Å", "log10_prefactor": 13.7}, {"step": "AlH* + acac* → AlH(acac)*", "times": "3", "rev-vdW-DF2": [-1.44, 0.24, 10.1, 10.6, 10.9], "r²SCAN+rVV10": [-1.41, 0.25, 10.0, 10.4, 10.8], "optB88-vdW": [-1.56, 0.24, 10.1, 10.5, 10.9], "RPBE": [-2.35, 0.3, 9.5, 10.0, 10.4], "bonds_at_the_saddle": "Al–O 2.82 Å", "log10_prefactor": 12.6}, {"step": "AlH(acac)* → Al(acac)* + H*", "times": "3", "rev-vdW-DF2": [0.01, 0.07, 12.9, 13.0, 13.1], "r²SCAN+rVV10": [0.06, 0.1, 12.5, 12.7, 12.8], "optB88-vdW": [0.05, 0.1, 12.6, 12.7, 12.8], "RPBE": [0.02, 0.02, 12.9, 13.0, 13.0], "bonds_at_the_saddle": "Al–H 2.42 Å", "log10_prefactor": 13.6}]}, {"dose": "AlH3(N(CH3)3)", "sum": "3 AlH3(N(CH3)3)(g) + 3 Al(acac)* → 3 Al(s) + 3 AlH2(acac)(g) + 3 N(CH3)3(g) + 3/2 H2(g)", "steps": [{"step": "AlH3(N(CH3)3)(g) → AlH3(N(CH3)3)*", "times": "3", "rev-vdW-DF2": [-4.02, 0.0, 4.9, 4.9, 4.9], "r²SCAN+rVV10": [-4.65, 0.0, 4.9, 4.9, 4.9], "optB88-vdW": [-3.84, 0.0, 4.9, 4.9, 4.9], "RPBE": [-2.84, 0.0, 4.9, 4.9, 4.9]}, {"step": "AlH3(N(CH3)3)* → AlH2(N(CH3)3)* + H*", "times": "3", "rev-vdW-DF2": [-0.1, 0.04, 13.0, 13.1, 13.1], "r²SCAN+rVV10": [-0.08, 0.06, 13.0, 13.1, 13.1], "optB88-vdW": [-0.08, 0.05, 13.0, 13.1, 13.1], "RPBE": [-0.09, 0.06, 13.0, 13.1, 13.1], "bonds_at_the_saddle": "Al–H 2.38 Å", "log10_prefactor": 13.5}, {"step": "AlH2(N(CH3)3)* → AlH(N(CH3)3)* + H*", "times": "3", "rev-vdW-DF2": [-0.07, 0.05, 13.0, 13.1, 13.1], "r²SCAN+rVV10": [-0.04, 0.06, 13.0, 13.1, 13.1], "optB88-vdW": [-0.04, 0.06, 13.0, 13.1, 13.1], "RPBE": [-0.08, 0.05, 13.0, 13.1, 13.1], "bonds_at_the_saddle": "Al–H 2.45 Å", "log10_prefactor": 13.5}, {"step": "AlH(N(CH3)3)* → Al(N(CH3)3)* + H*", "times": "3", "rev-vdW-DF2": [-0.08, 0.04, 13.0, 13.1, 13.1], "r²SCAN+rVV10": [-0.06, 0.06, 13.0, 13.1, 13.1], "optB88-vdW": [-0.05, 0.06, 13.0, 13.1, 13.1], "RPBE": [-0.08, 0.05, 13.0, 13.1, 13.1], "bonds_at_the_saddle": "Al–H 2.47 Å", "log10_prefactor": 13.4}, {"step": "Al(acac)* + H* → AlH(acac)*", "times": "3", "rev-vdW-DF2": [-0.01, 0.06, 12.9, 13.0, 13.1], "r²SCAN+rVV10": [-0.06, 0.04, 13.0, 13.1, 13.1], "optB88-vdW": [-0.05, 0.05, 13.0, 13.1, 13.1], "RPBE": [-0.02, 0.0, 13.0, 13.1, 13.1], "bonds_at_the_saddle": "Al–H 2.42 Å", "log10_prefactor": 13.5}, {"step": "AlH(acac)* + H* → AlH2(acac)*", "times": "3", "note": "Its lowest proposed path had no saddle. Any further barrier is the height of a pose on that path over the lowest one.", "rev-vdW-DF2": [0.92, 0.92, 2.4, 4.1, 5.3], "r²SCAN+rVV10": [0.7, 0.7, 3.9, 5.1, 5.9], "optB88-vdW": [1.03, 1.03, 1.2, 3.1, 4.5], "RPBE": [1.84, 1.84, -7.4, -4.0, -1.6], "log10_prefactor": 12.2}, {"step": "AlH2(acac)* → AlH2(acac)(g)", "times": "3", "rev-vdW-DF2": [2.59, 2.59, -8.7, -3.8, -0.5], "r²SCAN+rVV10": [3.34, 3.34, -16.7, -10.4, -6.1], "optB88-vdW": [2.41, 2.41, -6.7, -2.2, 0.9], "RPBE": [0.43, 0.43, 13.0, 13.1, 13.1], "log10_prefactor": 19.0}, {"step": "Al(N(CH3)3)* → Al* + N(CH3)3*", "times": "3", "rev-vdW-DF2": [0.29, 1.11, 2.1, 4.1, 5.5], "r²SCAN+rVV10": [0.28, 1.25, 0.7, 2.9, 4.4], "optB88-vdW": [0.27, 1.07, 2.5, 4.4, 5.8], "RPBE": [0.9, 1.17, 1.4, 3.5, 5.0], "bonds_at_the_saddle": "Al–N 3.31 Å", "log10_prefactor": 13.8}, {"step": "N(CH3)3* → N(CH3)3(g)", "times": "3", "rev-vdW-DF2": [1.33, 1.33, 3.6, 5.9, 7.5], "r²SCAN+rVV10": [1.6, 1.6, 0.7, 3.5, 5.4], "optB88-vdW": [1.4, 1.4, 2.8, 5.2, 6.9], "RPBE": [0.1, 0.1, 13.0, 13.1, 13.1], "log10_prefactor": 17.6}, {"step": "2 H* → H2*", "times": "3/2", "rev-vdW-DF2": [0.57, 0.59, 7.6, 8.9, 9.8], "r²SCAN+rVV10": [0.62, 0.63, 7.1, 8.5, 9.4], "optB88-vdW": [0.53, 0.57, 8.1, 9.3, 10.1], "RPBE": [0.53, 8.1, 9.3, 10.1], "bonds_at_the_saddle": "H–H 1.17 Å", "log10_prefactor": 14.1}, {"step": "H2* → H2(g)", "times": "3/2", "rev-vdW-DF2": [0.47, 0.47, 9.4, 10.2, 10.7], "r²SCAN+rVV10": [0.65, 0.65, 7.4, 8.6, 9.3], "optB88-vdW": [0.39, 0.39, 10.3, 10.9, 11.3], "RPBE": [0.22, 0.22, 12.0, 12.3, 12.6], "log10_prefactor": 14.3}, {"step": "Al* → Al(s)", "times": "3", "reaction_energy_eV": {"rev-vdW-DF2": 1.11, "r²SCAN+rVV10": 1.08, "optB88-vdW": 1.18, "RPBE": 0.75}}]}]}, "competing_reactions": {"fastest_steps_of_each_reactant_and_ligand": {"Rh(acac)3*": [{"step": "Rh(acac)3* → Rh(CH3C(O)CHC(CH2)O)(acac)2* + H*", "rev-vdW-DF2": [-1.2, 0.39, 10.1, 10.6, 10.9], "r²SCAN+rVV10": [-1.55, 0.33, 10.7, 11.1, 11.4], "optB88-vdW": [-1.04, 0.5, 8.9, 9.6, 10.1], "RPBE": [0.23, 0.5, 8.9, 9.6, 10.1], "bonds_at_the_saddle": "C–H 1.39 Å", "log10_prefactor": 14.0}, {"step": "Rh(acac)3* → Rh(acac)2* + acac*", "values": "as above"}, {"step": "Rh(acac)3* → Rh(acac)3(g)", "rev-vdW-DF2": [2.44, 2.44, -4.0, 0.6, 3.9], "r²SCAN+rVV10": [3.27, 3.27, -12.9, -6.7, -2.4], "optB88-vdW": [2.52, 2.52, -4.8, 0.0, 3.3], "RPBE": [-1.55, 0.0, 13.0, 13.1, 13.1], "log10_prefactor": 22.1}], "AlH3(N(CH3)3)*": [{"step": "AlH3(N(CH3)3)* → AlH2(N(CH3)3)* + H*", "values": "as above"}, {"step": "AlH3(N(CH3)3)* → AlH3* + N(CH3)3*", "rev-vdW-DF2": [0.35, 1.49, -1.6, 1.0, 2.9], "r²SCAN+rVV10": [0.4, 1.61, -2.9, -0.1, 1.9], "optB88-vdW": [0.28, 1.45, -1.2, 1.3, 3.1], "RPBE": [0.73, 1.54, -2.1, 0.6, 2.5], "bonds_at_the_saddle": "Al–N 3.30 Å", "log10_prefactor": 14.1}, {"step": "AlH3(N(CH3)3)* → AlH3(N(CH3)3)(g)", "rev-vdW-DF2": [4.02, 4.02, -25.0, -17.7, -12.6], "r²SCAN+rVV10": [4.65, 4.65, -31.7, -23.3, -17.4], "optB88-vdW": [3.84, 3.84, -23.1, -16.1, -11.3], "RPBE": [2.84, 2.84, -12.4, -7.3, -3.8], "log10_prefactor": 17.6}], "acac*": [{"step": "acac* → CH3C(O)CHC(CH2)O* + H*", "rev-vdW-DF2": [-0.29, 0.39, 10.5, 11.1, 11.4], "r²SCAN+rVV10": [-0.41, 0.32, 11.2, 11.6, 11.9], "optB88-vdW": [-0.25, 0.46, 9.8, 10.4, 10.9], "RPBE": [-0.26, 0.43, 10.1, 10.7, 11.2], "bonds_at_the_saddle": "C–H 1.42 Å", "log10_prefactor": 14.5}], "N(CH3)3*": [{"step": "N(CH3)3* → CH3N(CH2)CH3* + H*", "rev-vdW-DF2": [-0.17, 0.7, 6.8, 7.9, 8.6], "r²SCAN+rVV10": [-0.23, 0.68, 6.9, 8.0, 8.7], "optB88-vdW": [-0.07, 0.81, 5.6, 6.8, 7.7], "RPBE": [-0.01, 0.84, 5.2, 6.6, 7.5], "bonds_at_the_saddle": "C–H 1.47 Å", "log10_prefactor": 14.0}, {"step": "N(CH3)3* → N(CH3)3(g)", "values": "as above"}]}, "the_precursor_alone": {"about": "One dose and purge of the precursor on the clean face at 400 °C, in rev-vdW-DF2's simulation.", "gases_given_off_less_taken_up_per_nm2": {"H2(g)": 6.1, "CO(g)": 3.5, "Rh(acac)3(g)": -0.58}, "left_on_each_nm2": {"C*": 4.0, "C2*": 0.59}, "one_of_its_routes": "Rh(acac)3(g) → Rh(s) + 6 CO(g) + 21/2 H2(g) + 9 C*", "steps": [{"step": "Rh(acac)3(g) → Rh(acac)3*", "values": "as above"}, {"step": "Rh(acac)3* → Rh(CH3C(O)CHC(CH2)O)(acac)2* + H*", "values": "as above"}, {"step": "Rh(CH3C(O)CHC(CH2)O)(acac)2* → Rh(acac)2* + CH3C(O)CHC(CH2)O*", "rev-vdW-DF2": [-0.39, 0.96, 4.5, 6.2, 7.5], "r²SCAN+rVV10": [-0.4, 1.09, 3.1, 5.1, 6.5], "optB88-vdW": [-0.33, 0.92, 5.0, 6.6, 7.8], "RPBE": [-0.82, 0.56, 8.7, 9.8, 10.5], "bonds_at_the_saddle": "Rh–O 2.72 Å", "log10_prefactor": 14.7}, {"step": "Rh(acac)2* → Rh(CH3C(O)CHC(CH2)O)(acac)* + H*", "values": "as above"}, {"step": "Rh(CH3C(O)CHC(CH2)O)(acac)* → Rh(acac)* + CH3C(O)CHC(CH2)O*", "values": "as above"}, {"step": "Rh(acac)* → Rh(CH3C(O)CHC(CH2)O)* + H*", "rev-vdW-DF2": [-0.53, 0.35, 9.9, 10.3, 10.6], "r²SCAN+rVV10": [-0.7, 0.29, 10.5, 10.8, 11.0], "optB88-vdW": [-0.42, 0.46, 8.8, 9.4, 9.8], "RPBE": [-0.15, 0.61, 7.1, 8.0, 8.7], "bonds_at_the_saddle": "C–H 1.40 Å", "log10_prefactor": 13.4}, {"step": "Rh(CH3C(O)CHC(CH2)O)* → Rh* + CH3C(O)CHC(CH2)O*", "rev-vdW-DF2": [0.39, 0.71, 5.3, 6.6, 7.6], "r²SCAN+rVV10": [0.37, 0.68, 5.6, 6.9, 7.8], "optB88-vdW": [0.41, 0.71, 5.3, 6.6, 7.6], "RPBE": [0.4, 0.77, 4.7, 6.2, 7.2], "bonds_at_the_saddle": "Rh–O 2.38 Å", "log10_prefactor": 12.9}, {"step": "CH3C(O)CHC(CH2)O* → CH2C(O)CHC(CH2)O* + H*", "times": "3", "rev-vdW-DF2": [-0.4, 0.26, 10.7, 10.9, 11.1], "r²SCAN+rVV10": [-0.52, 0.2, 11.3, 11.4, 11.6], "optB88-vdW": [-0.29, 0.39, 9.3, 9.8, 10.2], "RPBE": [-0.12, 0.52, 7.9, 8.7, 9.2], "bonds_at_the_saddle": "C–H 1.44 Å", "log10_prefactor": 13.2}, {"step": "CH2C(O)CHC(CH2)O* → CH2C(O)CHC(CH)O* + H*", "times": "3", "rev-vdW-DF2": [0.54, 1.13, 3.2, 5.1, 6.4], "r²SCAN+rVV10": [0.63, 1.24, 2.0, 4.1, 5.5], "optB88-vdW": [0.62, 1.2, 2.4, 4.4, 5.8], "RPBE": [0.38, 0.99, 4.7, 6.3, 7.4], "bonds_at_the_saddle": "C–H 1.58 Å", "log10_prefactor": 15.0}, {"step": "CH2C(O)CHC(CH)O* → CH2C(O)CHCO* + CH*", "times": "3", "rev-vdW-DF2": [-0.68, 0.52, 7.8, 8.7, 9.4], "r²SCAN+rVV10": [-0.86, 0.52, 7.8, 8.7, 9.4], "optB88-vdW": [-0.59, 0.6, 7.0, 8.1, 8.8], "RPBE": [-0.45, 0.65, 6.4, 7.6, 8.4], "bonds_at_the_saddle": "C–C 1.82 Å", "log10_prefactor": 13.3}, {"step": "CH2C(O)CHCO* → CH2C(CH)O* + CO*", "times": "3", "rev-vdW-DF2": [-0.26, 0.82, 5.4, 6.9, 7.9], "r²SCAN+rVV10": [-0.28, 0.91, 4.4, 6.1, 7.3], "optB88-vdW": [-0.23, 0.81, 5.5, 7.0, 8.0], "RPBE": [-0.44, 0.6, 7.7, 8.8, 9.6], "bonds_at_the_saddle": "C–C 1.83 Å", "log10_prefactor": 14.1}, {"step": "CH2C(CH)O* → CH2C(C)O* + H*", "times": "3", "rev-vdW-DF2": [-0.1, 0.45, 10.3, 10.9, 11.4], "r²SCAN+rVV10": [-0.17, 0.56, 9.1, 10.0, 10.6], "optB88-vdW": [-0.02, 0.47, 10.1, 10.8, 11.3], "RPBE": [-0.04, 0.23, 12.6, 12.9, 13.1], "bonds_at_the_saddle": "C–H 1.55 Å", "log10_prefactor": 14.9}, {"step": "CH2C(C)O* → CH2CO* + C*", "times": "3", "rev-vdW-DF2": [-0.29, 8.4, 9.3, 10.0], "r²SCAN+rVV10": [-0.39, 0.65, 7.3, 8.5, 9.3], "optB88-vdW": [-0.27, 0.54, 8.5, 9.4, 10.1], "RPBE": [-0.27, 0.39, 10.1, 10.8, 11.2], "bonds_at_the_saddle": "C–C 1.99 Å", "log10_prefactor": 14.2}, {"step": "CH2CO* → CHCO* + H*", "times": "3", "rev-vdW-DF2": [-0.17, 0.5, 9.6, 10.3, 10.8], "r²SCAN+rVV10": [-0.14, 0.56, 8.9, 9.7, 10.3], "optB88-vdW": [-0.12, 9.0, 9.8, 10.4], "RPBE": [-0.26, 0.4, 10.6, 11.2, 11.6], "bonds_at_the_saddle": "C–H 1.54 Å", "log10_prefactor": 14.7}, {"step": "CHCO* → CO* + CH*", "times": "3", "rev-vdW-DF2": [-1.19, 0.24, 11.0, 11.4, 11.7], "r²SCAN+rVV10": [-1.33, 0.2, 11.4, 11.8, 12.0], "optB88-vdW": [-1.13, 0.32, 10.1, 10.7, 11.0], "RPBE": [-1.11, 0.31, 10.2, 10.8, 11.1], "bonds_at_the_saddle": "C–C 1.59 Å", "log10_prefactor": 13.5}, {"step": "CO* → CO(g)", "times": "6", "rev-vdW-DF2": [2.1, 2.1, -5.7, -1.9, 0.7], "r²SCAN+rVV10": [2.3, 2.3, -7.8, -3.7, -0.8], "optB88-vdW": [2.0, 2.0, -4.6, -1.0, 1.5], "RPBE": [1.58, 1.58, -0.2, 2.7, 4.6], "log10_prefactor": 16.6}, {"step": "CH* → C* + H*", "times": "6", "rev-vdW-DF2": [0.28, 1.03, 3.5, 5.2, 6.4], "r²SCAN+rVV10": [0.17, 0.98, 3.9, 5.6, 6.8], "optB88-vdW": [0.35, 1.09, 2.8, 4.6, 5.9], "RPBE": [0.37, 1.1, 2.7, 4.5, 5.9], "bonds_at_the_saddle": "C–H 1.61 Å", "log10_prefactor": 14.2}, {"step": "2 H* → H2*, with no saddle by assumption", "times": "21/2", "note": "Many starts of H2* fell apart as they relaxed on the learned potential PET-MAD, so the simulation lets it split and rejoin with no saddle, beside any path that has one. DFT didn't test that.", "reaction_energy_eV": {"rev-vdW-DF2": 0.57, "r²SCAN+rVV10": 0.62, "optB88-vdW": 0.53, "RPBE": 0.53}}, {"step": "H2* → H2(g)", "times": "21/2", "values": "as above"}, {"step": "Rh* → Rh(s)", "values": "as above"}]}, "by_thermodynamics": {"about": "Each reactant's most favourable overall reaction by itself or with the film, whatever its rate, among the calculated solids and this network's gases, by rev-vdW-DF2's free energy at 300 °C.", "Rh(acac)3": {"reaction": "Rh(acac)3(g) → Rh(s) + 27/4 C(s) + 3 CO2(g) + 21/4 CH4(g)", "electronic energy, and free energy at 200, 300 and 400 °C with each gas at 1 bar, in eV": {"rev-vdW-DF2": [-4.12, -9.22, -10.18, -11.11], "r²SCAN+rVV10": [-3.84, -8.94, -9.89, -10.83], "optB88-vdW": [-4.01, -9.11, -10.07, -11.0], "RPBE": [-4.95, -10.05, -11.01, -11.94]}, "agreement": "The functionals agree on the sign at 300 °C, where they differ by up to 1.12 eV, or 11% of its mean size."}, "AlH3(N(CH3)3)": {"reaction": "AlH3(N(CH3)3)(g) → AlN(s) + 3 CH4(g)", "electronic energy, and free energy at 200, 300 and 400 °C with each gas at 1 bar, in eV": {"rev-vdW-DF2": [-4.87, -5.97, -6.21, -6.44], "r²SCAN+rVV10": [-5.29, -6.39, -6.63, -6.86], "optB88-vdW": [-4.94, -6.04, -6.27, -6.5], "RPBE": [-4.98, -6.09, -6.32, -6.55]}, "agreement": "The functionals agree on the sign at 300 °C, where they differ by up to 0.42 eV, or 7% of its mean size."}}, "decomposition_in_the_gas": {"method": "Single points in Gaussian bases in our DFT code, on PBE0-D3(BJ) structures, for the single steps that a search with the learned potential OrbMol-v2 found likeliest. Saddles have transition-state theory's rates, and bonds that break without one a ceiling, from rejoining at every collision. The rates are for 10 Pa of the vapour in 100 Pa of N2, and are forward ones alone, so less is lost where the products rejoin. Surfaces, chains and routes of several steps aren't counted, and can be far faster. Against 5 measured rates of silanes' and aluminium alkyls' eliminations at high pressure, the rates were off by a mean factor of 18.1 in ωB97M-V, 19.8 in PBE0-D3(BJ) and 86.0 in r²SCAN-D4. As free-energy barriers, in ωB97M-V, 8 differences between them of over 0.2 eV (0.68 on average) were 29% off, and 100% had the right sign. So ωB97M-V missed our pass mark (tenfold, with differences under 50% off and 85% right in sign). No transition metal's rate was checked, nor the slowing at low pressure. These rates aren't in the simulation.", "Rh(acac)3": {"fastest_at_400_°C": "Rh(acac)3 → Rh(acac)2 + acac", "log10 of a ceiling on the calculated channels' forward rate per second at 200, 300 and 400 °C": {"ωB97M-V": [-8.3, -3.0, 0.8], "PBE0-D3(BJ)": [-8.3, -2.9, 0.8], "r²SCAN-D4": [-11.1, -5.8, -1.7], "ωB97M(2)": [-11.8, -5.9, -1.7]}}, "AlH3(N(CH3)3)": {"fastest_at_400_°C": "AlH3(N(CH3)3) → AlH3 + N(CH3)3", "log10 of a ceiling on the calculated channels' forward rate per second at 200, 300 and 400 °C": {"ωB97M-V": [2.3, 4.2, 5.3], "PBE0-D3(BJ)": [2.3, 4.2, 5.3], "r²SCAN-D4": [2.0, 4.1, 5.2], "ωB97M(2)": [2.2, 4.2, 5.3], "CCSD(T)": [2.1, 4.1, 5.3]}}}}, "simulated_growth": {"about": "Simulated every 25 °C. Growth is the metal's atoms a nm² in the last cycle, and counts from 0.15. It's unlimited, as in chemical vapour deposition, if it's over 30 or if a dose of the precursor by itself still deposits over a quarter as much after 200 to 1,900 s of it, on the shared steps, which lack any traps or routes that this cycle's add. That deposit may then still be changing, by tenfold or more. What one reactant deposits otherwise is named at about that share, and etching is a net loss of the metal. Such rates assume an endless supply of gas. Self-limited growth needn't be saturated, since the cycle may clear the residues that stop a reactant by itself. A window is where growth is self-limited, the metal's share of the deposit is within 9 at.% of the film's, the precursor doesn't go on depositing with its residues, and no foreign solid is named. One is named only if it's favoured at the end of every dose (in unlimited growth, of the precursor's), among the elements and the incomplete set of compounds, nearly all binary, that were calculated. The face also has to hold over one atom a nm² of each of its foreign elements, even if only in whole ligands, so a solid may be favoured within a window too. Of several, the one that gains most for each of its atoms is named, though another may be more stable. All four functionals put every checked deposition from a halide, a carbonyl or RuO4 too far uphill, by about half of its enthalpy's mean size, so a lack of growth, or etching, may be false even where they agree.", "doubt": "The precursor's carbon has no sink in the model's main runs, so any that stays shuts the face, and limits the growth by assumption. A lack of deposition by the precursor alone, or a window's upper end, is therefore no sign that it's stable. In the other limit, if its carbon can also become graphite with no barrier, which may be too easy, the precursor alone first goes on depositing at 225 °C in rev-vdW-DF2. Only bare C atoms and chains become graphite, so any other fragments can jam the face, and delay that by over 100 K.", "rev-vdW-DF2": {"outcomes": {"50 °C": "no growth of Rh, with solid C favoured", "75 °C": "no growth of Rh, with solid RhAl favoured; the co-reactant by itself, from the clean face, goes on depositing its own metal", "100 to 650 °C": "the cycles deposit an excess of the co-reactant's metal, with solid RhAl favoured; the co-reactant by itself, from the clean face, goes on depositing its own metal"}, "°C": [100, 150, 200, 250, 300, 350, 400], "Rh in a cycle": [0, 0, 0, 0, 0, 0, 0], "Al in a cycle": [5.0, 220, 4600, 55000, 420000, 2400000, 10000000], "Rh from the precursor alone, with no sink for its carbon": [0, 0, 0, 0, 0, 0, 0], "Rh from the precursor alone, if its residues can form solids, and its carbon graphite, with no barrier": [0, 0, 0.063, 1.3, 15, 120, 770], "atoms from AlH3(N(CH3)3) alone, in one dose after a long exposure of the clean face": [5.7, 220, 4600, 55000, 420000, 2400000, 10000000], "C left in broken ligands by its first dose": [8.2, 8.8, 8.0, 7.2, 6.6, 5.9, 5.2], "at_75_°C_where_the_cycles_give_no_growth": {"left_on_each_nm2": {"Al*": 16, "Al(N(CH3)3)*": 3.2, "CO*": 1.8, "CH3C*": 1.1}, "most_limiting_step": "Rh(CH3C(O)CHC(CH2)O)(acac)* → Rh(acac)* + CH3C(O)CHC(CH2)O*, in the dose and purge of AlH3(N(CH3)3). Its barrier on the bare face is 1.29 eV. Made ten times faster both ways, it raises the growth a few cycles later from 0.00036 to 0.0035, the most of 15 tried that pile up no residue. Over the last 20 of 200 more cycles the mean growth is 0.0015 with that haste, and 0.00033 without."}}, "r²SCAN+rVV10": {"outcomes": {"50 to 100 °C": "no growth of Rh, with solid C favoured", "125 °C": "no growth of Rh, with solid RhAl favoured; the co-reactant by itself, from the clean face, goes on depositing its own metal", "150 to 650 °C": "the cycles deposit an excess of the co-reactant's metal, with solid RhAl favoured; the co-reactant by itself, from the clean face, goes on depositing its own metal"}, "°C": [100, 150, 200, 250, 300, 350, 400], "Rh in a cycle": [0, 0, 0, 0, 0, 0, 0], "Al in a cycle": [0, 5.5, 160, 2600, 26000, 190000, 960000], "Rh from the precursor alone, with no sink for its carbon": [0, 0.0091, 0, 0, 0, 0, 0], "Rh from the precursor alone, if its residues can form solids, and its carbon graphite, with no barrier": [0, 0.02, 0.038, 0.66, 7.9, 73, 460], "atoms from AlH3(N(CH3)3) alone, in one dose after a long exposure of the clean face": [0.094, 6.7, 160, 2600, 26000, 190000, 960000], "C left in broken ligands by its first dose": [8.3, 8.5, 11, 7.8, 7.9, 7.7, 7.3], "at_125_°C_where_the_cycles_give_no_growth": {"left_on_each_nm2": {"Al*": 16, "CO*": 4.1, "Al(N(CH3)3)*": 3.3, "H*": 2.4}, "most_limiting_step": "None was confirmed. Making Rh(CH3C(O)CHC(CH2)O)(acac)* → Rh(acac)* + CH3C(O)CHC(CH2)O* ten times faster both ways raises the growth a few cycles later from 0.0026 to 0.01, the most of 14 tried that pile up no residue, but that gain fades. Over the last 20 of 200 more cycles the mean growth is 3.7e-10 with that haste, and 0.0002 without. No other step was followed so long."}}, "optB88-vdW": {"outcomes": {"50 °C": "no growth of Rh, with solid C favoured; the co-reactant by itself, from the clean face, goes on depositing its own metal", "75 to 650 °C": "the cycles deposit an excess of the co-reactant's metal, with solid RhAl favoured; the co-reactant by itself, from the clean face, goes on depositing its own metal"}, "°C": [100, 150, 200, 250, 300, 350, 400], "Rh in a cycle": [0, 0, 0, 0, 0, 0, 0], "Al in a cycle": [15, 620, 12000, 130000, 910000, 4800000, 11000000], "Rh from the precursor alone, with no sink for its carbon": [0.005, 0, 0, 0, 0, 0, 0], "Rh from the precursor alone, if its residues can form solids, and its carbon graphite, with no barrier": [0.0052, 0.014, 0.28, 5.0, 55, 430, 2500], "atoms from AlH3(N(CH3)3) alone, in one dose after a long exposure of the clean face": [16, 620, 12000, 130000, 910000, 4800000, 11000000], "C left in broken ligands by its first dose": [8.8, 9.8, 8.0, 7.5, 7.0, 6.2, 5.3], "at_50_°C_where_the_cycles_give_no_growth": {"left_on_each_nm2": {"Al*": 14, "Al(N(CH3)3)*": 3.4, "Rh(CH3C(O)CHC(CH2)O)(acac)*": 0.9, "CH2C(O)CHC(CH2)O*": 0.84}, "most_limiting_step": "Rh(CH3C(O)CHC(CH2)O)(acac)* → Rh(acac)* + CH3C(O)CHC(CH2)O*, in the dose and purge of AlH3(N(CH3)3). Its barrier on the bare face is 1.26 eV. Made ten times faster both ways, it raises the growth a few cycles later from 4.8e-05 to 0.00047, the most of 19 tried that pile up no residue. Over the last 20 of 200 more cycles the mean growth is 0.00043 with that haste, and 4.7e-05 without."}}, "RPBE": {"outcomes": {"50 to 75 °C": "no growth of Rh, with solid RhAl favoured", "100 °C": "no growth of Rh, with solid RhAl favoured; the co-reactant by itself, from the clean face, goes on depositing its own metal", "125 to 650 °C": "the cycles deposit an excess of the co-reactant's metal, with solid RhAl favoured; the co-reactant by itself, from the clean face, goes on depositing its own metal"}, "°C": [100, 150, 200, 250, 300, 350, 400], "Rh in a cycle": [0, 0, 0, 0, 0, 0, 0], "Al in a cycle": [0.64, 37, 940, 13000, 110000, 710000, 3300000], "Rh from the precursor alone, with no sink for its carbon": [0, 0, 0, 0, 0, 0, 0], "Rh from the precursor alone, if its residues can form solids, and its carbon graphite, with no barrier": [0, 0, 0, 0, 0, 0, 0], "atoms from AlH3(N(CH3)3) alone, in one dose after a long exposure of the clean face": [0.64, 37, 940, 13000, 110000, 710000, 3300000], "C left in broken ligands by its first dose": [0, 0, 0, 0, 0, 0, 0], "at_100_°C_where_the_cycles_give_no_growth": {"left_on_each_nm2": {"Al*": 16, "Al(N(CH3)3)*": 3.4}}}, "rev-vdW-DF2, if every adsorbate crowds every other": {"50 to 175 °C": "no growth of Rh, with solid C favoured", "200 to 650 °C": "no growth of Rh, with solid RhAl favoured"}}, "one_simulated_cycle": {"about": "Cycle 3 of rev-vdW-DF2's simulation at 400 °C, on each nm². Only the largest amounts are given.", "doses": [{"dose": "Rh(acac)3", "gases_given_off_less_taken_up": {"N(CH3)3(g)": 0.0081, "H2(g)": 0.0077}, "left_after_its_purge": {"Al*": 16, "AlH*": 4.7, "C2*": 3.0, "C*": 2.8, "Al(N(CH3)3)*": 0.91}}, {"dose": "AlH3(N(CH3)3)", "gases_given_off_less_taken_up": {"H2(g)": 15000000, "AlH3(N(CH3)3)(g)": -10000000, "N(CH3)3(g)": 10000000, "HCN(g)": 160, "C2H4(g)": 130, "CH4(g)": 58, "C2H2(g)": 0.18}, "left_after_its_purge": {"Al*": 16, "AlH*": 4.6, "C2*": 2.9, "C*": 2.8, "Al(N(CH3)3)*": 0.92}}]}, "simulated_window_up_to_400_°C": {"rev-vdW-DF2": "none", "r²SCAN+rVV10": "none", "optB88-vdW": "none", "RPBE": "none", "agreement": "No functional has one.", "rev-vdW-DF2, if every adsorbate crowds every other": "none", "rev-vdW-DF2, if the steps whose tops weren't found have no barrier": "none"}}